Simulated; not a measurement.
{"formula": "Ba3Al2P4", "space_group": "C2/c", "property": "Seebeck coefficient against doping and temperature", "of": {"carriers": "electrons"}, "method": {"name": "Boltzmann equation at a constant relaxation time, on r²SCAN's bands with spin–orbit coupling and without rVV10", "program": "The DFT code and BoltzTraP2 26.3.1", "known_error": "In our only tests with gaps over 1 eV in r²SCAN, on three oxides and TiCoSb, whose gaps reach 2.2 eV, it fell short of all 14 measured coefficients, typically by a third."}, "notes": ["BoltzTraP2 interpolated the bands from 241 k-points that symmetry leaves distinct, and misses further points near the edges by about 1 meV.", "Each mass is that of one parabolic band with as many electrons and the same conductivity or Seebeck coefficient.", "The values without an axis are for grains of all orientations side by side. In so low a symmetry the axes are the conductivity's principal ones, which are found anew at each doping and temperature.", "While one sign of carrier conducts, the coefficient depends on how the relaxation time changes with energy, and not on its length. The second set of values has scattering in proportion to the density of states, which in doped crystals missed measurements by more, nearly always falling short, and sometimes had the wrong sign.", "Doping only moves the Fermi level in the static crystal's bands, which is crude at 10²¹ per cm³. Phonon drag and polarons are left out, and whether the crystal can be so doped or so heated isn't calculated.", "The remaining notes are on the crystal's structure and ground state.", "The gap in r²SCAN+rVV10 is typically 20 to 30% too narrow, by our tests."], "caution": "Some of these results are doubtful; see the notes after them.", "values": {"net_doping_per_cm3": [1e+18, 1e+19, 1e+20, 1e+21], "seebeck_coefficient_microvolt_per_K": {"300 K": [-556, -359, -173, -55], "600 K": [-650, -452, -258, -90], "900 K": [-695, -499, -302, -116]}, "seebeck_coefficient_with_scattering_by_density_of_states_microvolt_per_K": {"300 K": [-511, -314, -128, -23], "600 K": [-590, -392, -199, -45], "900 K": [-635, -439, -244, -69]}, "seebeck_coefficient_by_axis_microvolt_per_K": {"best conducting": {"300 K": [-539, -342, -178, -52], "600 K": [-650, -452, -257, -85], "900 K": [-692, -494, -297, -108]}, "second": {"300 K": [-564, -366, -158, -66], "600 K": [-633, -435, -244, -104], "900 K": [-687, -493, -301, -130]}, "third": {"300 K": [-573, -376, -190, -46], "600 K": [-672, -474, -279, -80], "900 K": [-709, -511, -310, -108]}}, "conductivity_over_relaxation_time_1e18_per_ohm_m_s": {"300 K": [0.024, 0.24, 2.5, 26], "600 K": [0.025, 0.25, 2.6, 24], "900 K": [0.024, 0.24, 2.4, 21]}, "conductivity_over_relaxation_time_by_axis_1e18_per_ohm_m_s": {"best conducting": {"300 K": [0.029, 0.29, 3.0, 30], "600 K": [0.03, 0.3, 3.0, 27], "900 K": [0.028, 0.28, 2.7, 24]}, "second": {"300 K": [0.027, 0.27, 2.8, 26], "600 K": [0.026, 0.26, 2.6, 24], "900 K": [0.023, 0.23, 2.3, 22]}, "third": {"300 K": [0.016, 0.16, 1.8, 23], "600 K": [0.02, 0.2, 2.1, 20], "900 K": [0.021, 0.21, 2.1, 18]}}, "undoped_seebeck_coefficient_microvolt_per_K": {"900 K": -66}, "undoped_seebeck_coefficient_with_scattering_by_density_of_states_microvolt_per_K": {"900 K": 31}, "undoped_seebeck_coefficient_by_axis_microvolt_per_K": {"best conducting": {"900 K": 306}, "second": {"900 K": -573}, "third": {"900 K": -329}}, "undoped_conductivity_over_relaxation_time_1e18_per_ohm_m_s": {"900 K": 0.0014}, "undoped_conductivity_over_relaxation_time_by_axis_1e18_per_ohm_m_s": {"best conducting": {"900 K": 0.0021}, "second": {"900 K": 0.0011}, "third": {"900 K": 0.00094}}, "undoped_carriers_of_each_sign_per_cm3": {"900 K": 3.1e+16}, "fermi_level_above_the_conduction_band_bottom_eV": {"300 K": [-0.1, -0.04, 0.04, 0.21], "600 K": [-0.26, -0.14, -0.01, 0.2], "900 K": [-0.44, -0.26, -0.07, 0.17]}, "conductivity_mass_in_electron_masses": {"300 K": [1.2, 1.2, 1.1, 1.1], "600 K": [1.1, 1.1, 1.1, 1.2], "900 K": [1.2, 1.2, 1.2, 1.3]}, "seebeck_mass_in_electron_masses": {"300 K": [1.6, 1.6, 1.6, 1.8], "600 K": [1.7, 1.7, 1.7, 1.6], "900 K": [1.6, 1.6, 1.6, 1.4]}, "highest_power_factor_over_relaxation_time_1e10_W_per_m_K2_s": {"300 K": 8.9, "600 K": 24, "900 K": 33}, "doping_at_that_power_factor_per_cm3": {"300 K": 5e+20, "600 K": 4e+20, "900 K": 5e+20}, "seebeck_coefficient_at_that_power_factor_microvolt_per_K": {"300 K": -78, "600 K": -145, "900 K": -170}, "with_a_coefficient_of_at_least_100_microvolt_per_K": {"highest_power_factor_over_relaxation_time_1e10_W_per_m_K2_s": {"300 K": 8.8}, "doping_at_that_power_factor_per_cm3": {"300 K": 3e+20}, "seebeck_coefficient_at_that_power_factor_microvolt_per_K": {"300 K": -100}}, "gap_of_these_bands_eV": 1.42}, "structure": {"cell": {"a": 13.599, "b": 10.476, "c": 6.998, "beta": 94.86}, "sites": [["Ba", "4e", 0, 0.1005, 0.25], ["Ba", "8f", 0.1282, 0.3703, 0.571], ["Al", "8f", 0.2061, 0.1228, 0.9338], ["P", "8f", 0.1222, 0.3141, 0.0275], ["P", "8f", 0.1689, 0.07, 0.6012]], "relaxed_in": "r²SCAN+rVV10", "starting_structure": "a calculated one from the Open Quantum Materials Database"}, "ground_state": {"method": "r²SCAN+rVV10", "program": "dft", "energy_above_hull_meV_per_atom": 12, "magnetic_order": "none"}, "notes_on_the_results": {"notes": ["The bands have a gap of 1.42 eV, against a gap of 1.42 eV without spin–orbit coupling.", "Within 0.3 eV of their bottom, the conduction bands have minima at Γ (one valley) and at Γ (one valley, 0.06 eV higher).", "The undoped values hang on the gap, and the coefficient above all on the assumption that electrons and holes have the same relaxation time. At 900 K the two sets disagree even in its sign, so the bands alone don't settle it. At 900 K they hold only for a perfect crystal, since a real one's defects can outnumber so few carriers. At 300 and 600 K the gap is too wide for the sums to give them.", "The highest power factor is sought among the dopings of 10¹⁷ to 10²¹ per cm³ that give the coefficient the carriers' own sign, and leave the Fermi level within 0.5 eV of the gap. At 300 K its coefficient is under 100 μV/K in size, so the carriers' own conduction of heat would leave a poor thermoelectric.", "The remaining notes are on the crystal's structure and ground state.", "The crystal lies 12 meV per atom above another structure of this formula, one from the Materials Project in space group Pnma."]}, "run_times": {"this_property": ["r²SCAN single point (18 atoms, 24 k-points): 10 s on 4 vCPUs (AMD EPYC).", "r²SCAN single point (18 atoms, 90 k-points): 10 s on 16 vCPUs (AMD EPYC).", "r²SCAN single point with band energies (18 atoms, 24 k-points, bands at 64 k-points): 13 s on 16 vCPUs (AMD EPYC).", "r²SCAN single point with band energies (18 atoms, 24 k-points, bands at 5 k-points): 13 s on 4 vCPUs (AMD EPYC).", "r²SCAN+SOC single point with band energies, 3 runs (18 atoms, 24 k-points): from 19 s (bands at 30 k-points) to 3.4 min (bands at 136 k-points) on 16 vCPUs, summing to 5.9 min.", "BoltzTraP2, band interpolation and Boltzmann transport (18 atoms, 17 bands, 241 irreducible k-points): 5 s on 4 vCPUs (AMD EPYC).", "BoltzTraP2, band interpolation and search for valleys (18 atoms, 17 bands, 241 irreducible k-points): 3 s on 4 vCPUs (AMD EPYC).", "Together these used 1.7 vCPU-hours."]}}